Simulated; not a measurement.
{"formula": "TlInCl4", "space_group": "I4_1/amd", "property": "refractive index and optical absorption", "method": {"name": "r²SCAN+rVV10 by independent particles, moved to HSE06's gap, without excitons, local fields, phonons or spin–orbit coupling", "program": "dft", "known_error": "In our tests on 54 crystals with direct gaps over 1.2 eV, it missed the refractive index measured below the gap by 3% on average, while Abbe numbers were about a quarter too high, and absorption near the edge was often only half the measured."}, "notes": ["If p, d or f levels of Tl form a band edge, spin–orbit coupling mixes them, which can brighten a weak or forbidden transition, though not one that parity forbids.", "The onsets share the error of HSE06's gap. In our tests on ten halides of Tl or Pb, HSE06 without spin–orbit coupling missed the measured gap by 0.3 eV on average, either way.", "In our tests on five halides of Tl or Pb, HSE06's gap with the coupling was 0.4 to 1.0 eV narrower than the measured one.", "Coordinates of k are in the reciprocal axes of the conventional cell.", "The remaining notes are on the crystal's structure and ground state.", "Without spin–orbit coupling, the gap in r²SCAN+rVV10 of a halide of Tl or Pb is typically about 10% too narrow.", "With spin–orbit coupling a gap in r²SCAN+rVV10 is usually too narrow, so it needn't be nearer the real one than the gap without."], "caution": "Some of these results are doubtful; see the notes after them.", "structure": {"origin_choice": 2, "cell": {"a": 9.977, "c": 8.402}, "sites": [["Tl", "4a", 0, 0.75, 0.125], ["In", "4b", 0, 0.25, 0.375], ["Cl", "16h", 0, 0.0622, 0.2017]], "relaxed_in": "r²SCAN+rVV10", "starting_structure": "a calculated one from the Alexandria database"}, "values": {"refractive_index_at_long_wavelengths": 1.76, "electronic_permittivity": 3.1, "refractive_index_at_589_nm": 1.81, "refractive_index_at_589_nm_by_polarisation": {"across c": 1.8, "along c": 1.81}, "birefringence_at_long_wavelengths": 0.011, "birefringence_at_589_nm": 0.007, "abbe_number": 24, "onset_of_direct_absorption_at_1_per_μm_eV": 4.56, "onset_above_band_gap_eV": 0.05, "onset_of_direct_absorption_at_10_per_μm_eV": 4.63, "direct_absorption_at_589_nm_per_μm": 0, "efficiency_of_an_ideal_solar_cell_0.5_μm_thick_by_direct_absorption_percent": 0.0}, "ground_state": {"method": "r²SCAN+rVV10", "program": "dft", "energy_above_hull_meV_per_atom": 88, "magnetic_order": "none"}, "notes_on_the_results": {"notes": ["Every transition is moved up by 0.64 eV, which makes the least direct gap 4.55 eV, as in HSE06. The band gap in HSE06 is 4.51 eV, and without phonons nothing is absorbed between the two.", "The transition across r²SCAN+rVV10's least direct gap, at a point near k = (0.43, 0.43, 0), is forbidden or nearly so: its Kane energy 2|p|²/m is under 0.01 eV. The first transition at that point whose mean Kane energy is 1 eV or more lies 0.03 eV higher. But absorption is strong just above that gap, so the transition across the least direct gap doesn't describe the edge.", "The polarisations' onsets lie close together: their spread, from where one reaches 1 per μm to where all do, is 0.08 eV.", "Up to 12 eV, the mean ε₂, smoothed by 0.1 eV, has 5 peaks, of which the lowest in energy and the most prominent are 1.9 at 5.0 eV, 5.2 at 7.5 eV, 3.3 at 8.8 eV and 2.9 at 10.6 eV.", "Spin–orbit coupling, which is left out, narrows the least direct gap by 0.09 eV, and may move the onsets by as much.", "The remaining notes are on the crystal's structure and ground state.", "Another structure of this formula, one built by analogy with a form of TlGaCl₄, in space group Pnma, lies 23 meV per atom below the crystal."]}, "run_times": {"this_property": ["HSE06 single point with band energies (12 atoms, 3×3×3 k-mesh, bands at 5 k-points): 26 s on 16 vCPUs (Intel Xeon).", "r²SCAN+rVV10 single point with independent-particle optics (12 atoms, 45 k-points, 126 bands, k·p interpolation between the k-points): 51 s on 4 vCPUs (Intel Xeon).", "r²SCAN+rVV10 single point with independent-particle optics (12 atoms, 45 k-points, 1 k-point for the optics, 34 empty bands): 34 s on 4 vCPUs (Intel Xeon).", "Together these used 13 vCPU-minutes."]}}